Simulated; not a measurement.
{"material": "amorphous SiO₂/largely crystalline HfO₂ with an oxide layer of 75% Ta and 25% In", "family": "dipole layers between amorphous silica and largely crystalline hafnia", "design": {"dopant": "In", "codopant": "Ta", "share": 75}, "added_cations_1e14_per_cm2": {"In": 1.81, "Ta": 5.44}, "method": "Learned potentials made this structure. NEP89 quenched the two films, and PET-MAD relaxed them, and then, with every mass set to 25 u, melted the middle of the stack at 5000 K, held it at 3200 K for 4.5 ps, cooled it to 1400 K in 9 ps and then to 100 K, and relaxed it. r²SCAN at 500 eV (PAW, Γ point, dipole correction) then relaxed it for up to 12 steps, towards 0.12 eV/Å. Atoms tagged 0 stayed where the potentials put them, and those tagged 2 moved as one body. The undoped stacks' and crystalline oxides' values were calculated beforehand in the DFT code, with the same PAW files. A threshold shift is the vacuum step of a blank, which is the same stack with a layer of HfO₂, less this stack's.", "check_against_measurements": "This method missed its check: for six elements, differences between mean shifts were 0.32 V off, where 0.25 was allowed and predicting no change gives 0.44. That supports a large change's direction, and not its size. The other quantities are unchecked. No measured shift was compared for In.", "limits": "There is no silicon channel, gate metal or fixed charge, and the layer was put at the interface by hand. The potentials have no explicit long-range electrostatics. PET-MAD's energies favour large dipoles more than r²SCAN's do, so it probably exaggerates differences between layers. The slab's free faces can set its gap. The melt's height is fixed by an assumed volume for each oxide, which the added thickness mostly repeats.", "note": "This is one small glass. Its step scatters from glass to glass by 0.6 to 1.2 V, depending on the layer, so only the mean of many is a prediction. A state's shares are as the DFT code divides it among the atoms, and another division would give other shares.", "zero_of_the_shifts": "The blank only adds HfO₂ to HfO₂, which should shift nothing, yet its vacuum step lies 0.26 ± 0.05 V from that of the stack with no layer, for an unknown cause. So the zero of these shifts is unsure by about that much, and those from the blank were mostly more negative than the measured ones. This layer's mean shift is negative from the blank and positive from the stack with no layer, so the calculation doesn't show which way it moves a threshold.", "threshold_shift_of_all_cells_V": {"mean": -0.148, "standard_error": 0.063, "cells": 125, "mean_from_the_stack_with_no_layer": 0.108}, "r2SCAN": {"vacuum_step_hafnia_less_silica_eV": -2.397, "slab_gap_eV": 3.827, "highest_filled_state_shares": {"O": 0.96, "Si": 0.01, "Hf": 0.02, "Ta": 0.01, "In": 0.0}, "lowest_empty_state_shares": {"O": 0.39, "Si": 0.0, "Hf": 0.61, "Ta": 0.0, "In": 0.0}, "threshold_shift_V": 0.969, "largest_force_left_eV_per_angstrom": 0.079, "dopants": {"In": {"effective_coordination_number": 4.24, "oxygen_bond_angstrom": 2.065, "share_of_its_oxygens_on_Si": 0.44, "share_of_its_oxygens_on_Hf": 0.33}, "Ta": {"effective_coordination_number": 4.79, "oxygen_bond_angstrom": 1.917, "share_of_its_oxygens_on_Si": 0.22, "share_of_its_oxygens_on_Hf": 0.39}}, "Si_O_Si_bridges": 44, "oxygens_on_one_Si": 8, "O_O_bonds": 0}, "structure_from_the_learned_potentials": {"cell_angstrom": [10.5, 10.5, 30.0], "elements": "O Si Si Si O O O Si O O O Si Si O Si O Si Si Si O Si O O Si O O O Si Si O O O O O Si O O Si O O Si O O O O Si O O Si O O O O Si O Si O O O Si Si O O Si O O O O O O O O O O O O O O O Hf O O O Hf O O O Hf O O Hf O Hf O O O O Hf O O O Hf O O Hf O O Hf Hf Hf O O O Hf O Hf O O O O O Hf Hf Hf Hf O O O Hf Hf O O Hf O O O Hf Hf Hf O Hf O O O O Ta O Ta O O Ta O O O O In O O In Ta O O O Ta O O O O O Ta", "tags": "00111100000110111001000110100110001110100111110011010100111110001101111012212111111212121221211121122221122121122121221212122111122212221121222111111111111111111111111111", "positions_angstrom": [[3.377, 3.662, 6.104], [4.443, 4.417, 7.088], [7.222, 6.627, 9.228], [4.071, 1.71, 11.173], [8.133, 7.003, 12.592], [0.82, 6.292, 11.869], [4.053, 10.207, 8.553], [3.452, 9.07, 7.55], [10.32, 10.194, 5.918], [0.429, 7.787, 7.201], [9.6, 4.135, 7.415], [3.721, 9.4, 12.143], [5.165, 10.077, 9.713], [0.727, 4.237, 5.46], [1.976, 6.448, 15.052], [5.3, 1.018, 10.4], [0.93, 7.871, 11.516], [1.226, 7.245, 8.549], [0.24, 4.218, 8.534], [2.174, 5.394, 13.759], [5.361, 7.169, 7.032], [0.87, 9.965, 8.372], [9.397, 2.346, 5.427], [8.597, 8.543, 12.567], [0.448, 1.376, 10.354], [4.699, 8.564, 6.646], [3.466, 4.07, 17.613], [9.644, 3.925, 5.829], [10.428, 0.563, 9.048], [2.305, 8.587, 12.041], [9.106, 10.316, 9.528], [4.219, 6.012, 6.965], [7.773, 5.666, 8.06], [6.551, 6.678, 6.04], [0.046, 2.744, 11.154], [5.671, 6.028, 12.929], [10.162, 3.785, 9.958], [0.819, 9.331, 6.872], [4.693, 3.237, 11.399], [2.749, 7.837, 8.388], [1.814, 3.294, 6.307], [8.306, 7.794, 9.528], [1.123, 3.553, 12.094], [3.454, 0.559, 12.162], [6.191, 10.339, 15.25], [1.785, 5.045, 12.189], [6.019, 4.172, 6.695], [0.948, 5.666, 8.645], [7.949, 9.328, 9.925], [6.624, 9.77, 9.135], [9.992, 1.498, 7.794], [10.172, 8.633, 12.162], [1.41, 1.772, 5.896], [3.668, 3.8, 10.187], [2.364, 9.515, 6.422], [7.235, 5.285, 6.55], [4.62, 9.039, 13.423], [2.901, 2.332, 10.19], [0.742, 7.918, 9.926], [8.622, 3.282, 13.346], [7.072, 5.825, 12.209], [4.112, 3.984, 8.613], [5.928, 7.349, 8.56], [10.37, 1.303, 6.213], [6.877, 5.832, 10.58], [9.307, 2.415, 12.14], [1.483, 3.366, 7.905], [7.703, 9.394, 11.525], [4.598, 9.038, 10.821], [7.739, 4.422, 12.65], [2.888, 5.024, 10.945], [8.346, 4.826, 5.434], [8.303, 0.987, 16.934], [3.42, 5.17, 22.756], [10.419, 10.418, 22.753], [8.43, 5.281, 17.135], [6.919, 7.697, 22.565], [3.49, 1.402, 18.815], [0.757, 7.532, 14.855], [3.542, 7.663, 20.431], [5.128, 6.359, 20.838], [1.667, 1.624, 20.794], [3.05, 9.508, 19.798], [10.42, 3.696, 24.141], [5.376, 8.812, 20.22], [8.668, 2.402, 24.513], [6.862, 0.576, 19.071], [1.67, 1.032, 23.035], [1.669, 0.027, 17.231], [5.169, 7.654, 24.521], [3.42, 3.694, 24.138], [5.452, 3.464, 19.812], [5.171, 1.031, 23.035], [8.716, 6.368, 20.837], [1.689, 6.87, 20.886], [5.692, 2.368, 16.751], [3.418, 2.443, 22.552], [8.862, 10.218, 18.66], [5.104, 1.169, 20.936], [1.674, 4.842, 24.572], [3.42, 10.416, 22.75], [8.67, 6.288, 23.053], [1.669, 2.402, 24.506], [2.988, 4.403, 20.018], [1.644, 5.229, 18.694], [8.67, 10.098, 24.569], [10.42, 5.172, 22.76], [6.98, 7.59, 20.266], [10.419, 8.951, 24.148], [1.636, 0.299, 19.147], [0.144, 3.959, 17.961], [5.17, 2.4, 24.507], [10.412, 2.447, 22.554], [9.053, 5.113, 18.998], [5.17, 4.841, 24.571], [10.321, 7.717, 20.454], [10.411, 7.698, 22.566], [8.667, 7.655, 24.528], [10.271, 1.253, 18.892], [6.918, 2.445, 22.553], [6.906, 5.948, 18.997], [8.669, 1.035, 23.038], [6.921, 2.109, 20.4], [5.172, 6.283, 23.049], [6.921, 3.694, 24.14], [8.53, 8.906, 20.3], [3.387, 6.599, 18.719], [0.032, 6.593, 18.787], [4.903, 10.344, 19.008], [3.42, 8.95, 24.144], [6.922, 5.17, 22.757], [1.671, 10.097, 24.566], [10.218, 2.566, 20.422], [5.169, 10.097, 24.567], [1.667, 7.655, 24.519], [8.672, 4.843, 24.573], [4.878, 5.156, 18.79], [3.607, 2.611, 20.44], [6.92, 8.949, 24.147], [0.323, 4.438, 20.223], [1.67, 6.284, 23.049], [6.921, 10.417, 22.753], [3.418, 7.695, 22.564], [8.686, 1.213, 20.984], [9.733, 3.918, 14.295], [1.893, 0.474, 15.502], [1.542, 5.563, 16.362], [9.834, 8.71, 15.352], [4.606, 9.52, 17.268], [7.308, 8.266, 18.193], [6.983, 1.401, 15.772], [3.821, 1.076, 15.393], [3.457, 7.077, 15.277], [5.648, 5.525, 16.888], [4.315, 3.86, 14.759], [0.242, 3.935, 15.957], [0.24, 10.44, 14.804], [9.691, 9.272, 17.118], [5.012, 5.804, 14.789], [4.668, 9.083, 15.369], [8.549, 9.219, 14.027], [2.752, 9.386, 15.096], [5.953, 7.65, 15.611], [7.21, 6.795, 16.979], [0.325, 9.39, 19.584], [1.848, 2.506, 15.817], [8.57, 7.341, 15.776], [7.638, 2.323, 14.261], [8.365, 3.406, 19.789], [3.846, 2.848, 16.155]]}, "structure_after_r2SCAN": {"cell_angstrom": [10.5, 10.5, 30.0], "elements": "O Si Si Si O O O Si O O O Si Si O Si O Si Si Si O Si O O Si O O O Si Si O O O O O Si O O Si O O Si O O O O Si O O Si O O O O Si O Si O O O Si Si O O Si O O O O O O O O O O O O O O O Hf O O O Hf O O O Hf O O Hf O Hf O O O O Hf O O O Hf O O Hf O O Hf Hf Hf O O O Hf O Hf O O O O O Hf Hf Hf Hf O O O Hf Hf O O Hf O O O Hf Hf Hf O Hf O O O O Ta O Ta O O Ta O O O O In O O In Ta O O O Ta O O O O O Ta", "tags": "00111100000110111001000110100110001110100111110011010100111110001101111012212111111212121221211121122221122121122121221212122111122212221121222111111111111111111111111111", "positions_angstrom": [[3.377, 3.662, 6.104], [4.443, 4.417, 7.088], [7.209, 6.604, 9.226], [4.071, 1.643, 11.163], [8.081, 6.872, 12.53], [0.848, 6.214, 11.873], [4.053, 10.207, 8.553], [3.452, 9.07, 7.55], [10.32, 10.194, 5.918], [0.429, 7.787, 7.201], [9.6, 4.135, 7.415], [3.708, 9.32, 12.095], [5.175, 10.039, 9.698], [0.727, 4.237, 5.46], [2.05, 6.22, 15.014], [5.326, 0.954, 10.435], [0.916, 7.794, 11.52], [1.226, 7.245, 8.549], [0.24, 4.218, 8.534], [2.269, 5.22, 13.696], [5.361, 7.169, 7.032], [0.87, 9.965, 8.372], [9.397, 2.346, 5.427], [8.553, 8.409, 12.563], [0.468, 1.359, 10.347], [4.699, 8.564, 6.646], [3.522, 3.645, 17.472], [9.644, 3.925, 5.829], [10.428, 0.563, 9.048], [2.277, 8.538, 12.031], [9.122, 10.294, 9.554], [4.219, 6.012, 6.965], [7.773, 5.666, 8.06], [6.551, 6.678, 6.04], [0.03, 2.715, 11.126], [5.574, 5.973, 12.81], [10.16, 3.78, 9.956], [0.819, 9.331, 6.872], [4.662, 3.176, 11.403], [2.749, 7.837, 8.388], [1.814, 3.294, 6.307], [8.295, 7.758, 9.568], [1.133, 3.464, 12.07], [3.455, 0.482, 12.153], [6.21, 10.074, 15.151], [1.804, 4.951, 12.14], [6.019, 4.172, 6.695], [0.948, 5.666, 8.645], [7.962, 9.303, 9.943], [6.642, 9.747, 9.143], [9.992, 1.498, 7.794], [10.143, 8.492, 12.214], [1.41, 1.772, 5.896], [3.667, 3.725, 10.159], [2.364, 9.515, 6.422], [7.235, 5.285, 6.55], [4.598, 8.883, 13.361], [2.933, 2.239, 10.129], [0.722, 7.893, 9.936], [8.582, 3.205, 13.305], [6.997, 5.715, 12.15], [4.112, 3.984, 8.613], [5.928, 7.349, 8.56], [10.37, 1.303, 6.213], [6.856, 5.726, 10.524], [9.265, 2.389, 12.07], [1.483, 3.366, 7.905], [7.71, 9.341, 11.549], [4.58, 8.977, 10.771], [7.572, 4.294, 12.69], [2.866, 4.948, 10.882], [8.346, 4.826, 5.434], [8.338, 0.582, 16.902], [3.496, 4.665, 22.673], [10.495, 9.914, 22.67], [8.485, 4.869, 16.999], [6.995, 7.192, 22.483], [3.579, 0.93, 18.789], [0.826, 7.271, 14.794], [3.617, 7.174, 20.344], [5.204, 5.863, 20.758], [1.743, 1.125, 20.727], [3.119, 9.003, 19.671], [10.496, 3.191, 24.059], [5.449, 8.312, 20.142], [8.744, 1.897, 24.43], [6.933, 0.122, 19.014], [1.746, 0.528, 22.953], [1.673, -0.078, 17.134], [5.245, 7.15, 24.438], [3.496, 3.189, 24.056], [5.525, 2.989, 19.709], [5.247, 0.526, 22.953], [8.794, 5.88, 20.748], [1.762, 6.372, 20.808], [5.777, 2.066, 16.589], [3.494, 1.938, 22.469], [8.929, 9.796, 18.612], [5.191, 0.698, 20.872], [1.749, 4.337, 24.49], [3.496, 9.911, 22.667], [8.746, 5.783, 22.97], [1.745, 1.897, 24.423], [3.077, 3.92, 19.884], [1.728, 4.772, 18.571], [8.746, 9.594, 24.487], [10.496, 4.667, 22.677], [7.061, 7.095, 20.169], [10.495, 8.446, 24.065], [1.716, -0.163, 19.062], [0.213, 3.579, 17.755], [5.246, 1.896, 24.425], [10.488, 1.942, 22.472], [9.135, 4.635, 18.847], [5.246, 4.336, 24.488], [10.397, 7.243, 20.361], [10.487, 7.194, 22.484], [8.743, 7.151, 24.445], [10.342, 0.812, 18.848], [6.994, 1.94, 22.47], [6.974, 5.472, 18.889], [8.745, 0.53, 22.955], [6.998, 1.658, 20.316], [5.248, 5.778, 22.966], [6.997, 3.189, 24.058], [8.606, 8.418, 20.216], [3.477, 6.134, 18.633], [0.098, 6.131, 18.705], [4.98, 9.88, 18.968], [3.496, 8.445, 24.062], [6.998, 4.665, 22.675], [1.747, 9.592, 24.484], [10.288, 2.087, 20.369], [5.245, 9.592, 24.484], [1.743, 7.15, 24.437], [8.748, 4.338, 24.491], [4.958, 4.686, 18.667], [3.688, 2.145, 20.367], [6.996, 8.444, 24.064], [0.416, 3.924, 20.062], [1.746, 5.78, 22.967], [6.997, 9.912, 22.67], [3.493, 7.19, 22.481], [8.747, 0.722, 20.906], [9.698, 3.951, 14.176], [1.921, 0.218, 15.375], [1.638, 5.272, 16.281], [9.863, 8.405, 15.274], [4.697, 9.182, 17.187], [7.38, 7.808, 18.117], [7.097, 1.078, 15.681], [3.878, 0.763, 15.278], [3.538, 6.831, 15.256], [5.695, 5.151, 16.759], [4.446, 3.559, 14.551], [0.328, 3.678, 15.746], [0.274, 10.123, 14.725], [9.778, 8.895, 17.057], [5.045, 5.526, 14.673], [4.714, 8.778, 15.288], [8.496, 9.0, 14.066], [2.778, 9.093, 15.13], [6.028, 7.339, 15.515], [7.278, 6.4, 16.85], [0.4, 8.926, 19.494], [1.926, 2.264, 15.513], [8.641, 6.979, 15.669], [7.775, 2.128, 14.253], [8.452, 2.947, 19.72], [3.948, 2.543, 15.938]]}, "run_times": ["melt and quench of 2 cells with the learned potential PET-MAD, 64 runs (170 atoms): 2,376 to 5,275 s each on 4 vCPUs (AMD EPYC, Intel Xeon).", "r²SCAN relaxation, 128 runs (170 atoms): 103 to 959 s each on 16 vCPUs (AMD EPYC, Intel Xeon).", "HSE06 single point, 4 runs (170 atoms): 453 to 756 s each on 16 vCPUs (AMD EPYC, Intel Xeon)."]}